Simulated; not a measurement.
{"formula": "Hf3CSe3", "space_group": "P2_1/m", "property": "electric field gradients and quadrupole couplings", "method": {"name": "r²SCAN", "program": "dft", "known_error": "In our tests on 74 crystals, 83 quadrupole couplings of various elements lay typically 10% from the measured ones, and within 25% four times in five, though small ones can be far off."}, "notes": ["The gradients are for atoms at rest. Vzz is the tensor's principal value of largest size. A coupling is the size of eQVzz/h, for the isotope's tabulated quadrupole moment Q (Stone, IAEA, INDC(NDS)-0833, 2021). A site's number counts its element's sites in the structure's order.", "Spin–orbit coupling is left out, which can move the gradients at and beside Hf. In our tests it moved some heavy elements' by next to nothing, and Bi's in Bi₂Se₃ by over half."], "caution": "Some of these results are doubtful; see the notes after them.", "structure": {"cell": {"a": 7.443, "b": 3.553, "c": 10.285, "beta": 90.93}, "sites": [["Hf", "2e", 0.0946, 0.25, 0.3929], ["Hf", "2e", 0.1172, 0.25, 0.8415], ["Hf", "2e", 0.6818, 0.25, 0.3795], ["C", "2e", 0.119, 0.25, 0.6217], ["Se", "2e", 0.141, 0.25, 0.1267], ["Se", "2e", 0.6199, 0.25, 0.6317], ["Se", "2e", 0.6256, 0.25, 0.1272]], "relaxed_in": "r²SCAN", "starting_structure": "a calculated one from the Alexandria database"}, "values": {"sites": {"Hf1": {"Vzz_1e21_V_per_m2": -7.12, "asymmetry": 0.17, "Vzz_axis": "towards a neighbouring C", "isotope": "177Hf", "quadrupole_coupling_size_MHz": 580, "highest_NQR_line_MHz": 124}, "Hf2": {"Vzz_1e21_V_per_m2": 13.1, "asymmetry": 0.43, "Vzz_axis": "along c (towards a neighbouring C)", "isotope": "177Hf", "quadrupole_coupling_size_MHz": 1065, "highest_NQR_line_MHz": 224}, "Hf3": {"Vzz_1e21_V_per_m2": -14.7, "asymmetry": 0.13, "Vzz_axis": "along c", "isotope": "177Hf", "quadrupole_coupling_size_MHz": 1200, "highest_NQR_line_MHz": 257}, "C": {"Vzz_1e21_V_per_m2": -0.34, "asymmetry": 0.07}, "Se1": {"Vzz_1e21_V_per_m2": 10.0, "asymmetry": 0.04}, "Se2": {"Vzz_1e21_V_per_m2": -9.97, "asymmetry": 0.8}, "Se3": {"Vzz_1e21_V_per_m2": -1.15, "asymmetry": 0.88}}}, "ground_state": {"method": "r²SCAN", "program": "dft", "energy_above_hull_meV_per_atom": 29, "magnetic_order": "none"}, "notes_on_the_results": {"notes": ["At C, Se1, Se2 and Se3, a coarser mesh of k-points may change the gradient by up to a quarter, or by 0.04 × 10²¹ V/m² where it is small.", "Where the asymmetry is near 1, Vzz's sign and axis say little."]}, "run_times": {"this_property": ["r²SCAN single point with electric field gradients, 2 runs (14 atoms): 25 s (336 k-points) and 54 s (700 k-points) on 16 vCPUs (Intel Xeon)."]}}